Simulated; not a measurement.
{"formula": "Ba2Hf3Se8", "space_group": "C2/m", "property": "effective masses", "method": {"name": "r²SCAN+rVV10 without spin–orbit coupling or phonons, as the bare bands' conductivity masses, averaged over each edge's carriers at 300 K", "program": "The DFT code and BoltzTraP2 26.3.1", "known_error": "In our tests against HSE06 with spin–orbit coupling, r²SCAN's mean masses were 8% off for the electrons of 12 semiconductors and 13% off for the holes of nine, which were mostly too light."}, "notes": ["A carrier's mass is the harmonic mean over directions.", "The distance to the next band is the least at one k-point, among the states within 0.1 eV of the edge.", "Coordinates of k are in the reciprocal axes of the conventional cell.", "The remaining notes are on the crystal's structure and ground state.", "The gap in r²SCAN+rVV10 is typically 20 to 30% too narrow, by our tests.", "With spin–orbit coupling a gap in r²SCAN+rVV10 is usually too narrow, so it needn't be nearer the real one than the gap without."], "values": {"electron_mass_mₑ": 0.82, "electron_masses_by_direction_mₑ": {"along b": 0.35, "at 14° from a": 2.2, "at 14° from the normal to the ab plane": 2.8}, "electron_density_of_states_mass_mₑ": 1.8, "effective_density_of_conduction_states_at_300_K_per_cm3": 6e+19, "conduction_bottom_at": "Γ", "distance_to_the_next_conduction_band_eV": 0.06, "hole_mass_mₑ": 1.1, "hole_masses_by_direction_mₑ": {"along b": 0.62, "at 8° from the normal to the ab plane": 1.0, "at 8° from a": 6.6}, "hole_density_of_states_mass_mₑ": 3.0, "effective_density_of_valence_states_at_300_K_per_cm3": 1.3e+20, "valence_top_at": "near k = (0.56, 0, −0.07)", "distance_to_the_next_valence_band_eV": 0.0}, "structure": {"cell": {"a": 15.482, "b": 7.836, "c": 6.819, "beta": 107.66}, "sites": [["Ba", "4i", 0.2588, 0, 0.8266], ["Hf", "2a", 0, 0, 0], ["Hf", "4h", 0, 0.2612, 0.5], ["Se", "4i", 0.1001, 0, 0.3955], ["Se", "4i", 0.3896, 0, 0.5417], ["Se", "8j", 0.0988, 0.238, 0.8941]], "relaxed_in": "r²SCAN+rVV10", "starting_structure": "a calculated one from the Alexandria database"}, "ground_state": {"method": "r²SCAN+rVV10", "program": "dft", "energy_above_hull_meV_per_atom": 75, "magnetic_order": "none"}, "notes_on_the_results": {"notes": ["The valence band comes within 0.02 eV of its top at Γ too."]}, "run_times": {"this_property": ["r²SCAN+rVV10 single point with band energies, 6 runs (13 atoms, 30 k-points): from 11 s (bands at 44 k-points) to 51 s (bands at 320 k-points) on 16 vCPUs (AMD EPYC), summing to 3.3 min.", "r²SCAN+rVV10 single point with band energies (13 atoms, 30 k-points, bands at 1 k-point): 17 s on 4 vCPUs (AMD EPYC).", "BoltzTraP2, band interpolation and Boltzmann transport (13 atoms, 6 bands, 810 irreducible k-points): 32 s on 4 vCPUs (AMD EPYC).", "Together these used 56 vCPU-minutes."]}}